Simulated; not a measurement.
{"formula": "Rb2NaAuF6", "space_group": "I4/m", "property": "electric field gradients and quadrupole couplings", "method": {"name": "r²SCAN", "program": "dft", "known_error": "These runs use's own PAW data, which differ from the ground state's."}, "notes": ["The gradients are for atoms at rest. Vzz is the tensor's principal value of largest size. A coupling is the size of eQVzz/h, for the isotope's tabulated quadrupole moment Q (Stone, IAEA, INDC(NDS)-0833, 2021). A site's number counts its element's sites in the structure's order.", "Spin–orbit coupling is left out, which can move the gradients at and beside Au. In our tests it moved some heavy elements' by next to nothing, and Bi's in Bi₂Se₃ by over half.", "The remaining notes are on the crystal's structure and ground state.", "In our tests on compounds of Rh, Ir, Pd, Pt or Au with oxygen or a halogen, the gap in r²SCAN was typically 30 to 50% narrower than HSE06's, which may itself be too wide."], "structure": {"cell": {"a": 5.81, "c": 9.942}, "sites": [["Rb", "4d", 0, 0.5, 0.25], ["Na", "2a", 0, 0, 0], ["Au", "2b", 0, 0, 0.5], ["F", "4e", 0, 0, 0.2237], ["F", "8h", 0.2146, 0.3275, 0]], "relaxed_in": "r²SCAN", "starting_structure": "a calculated one from the Open Quantum Materials Database"}, "values": {"sites": {"Rb": {"Vzz_1e21_V_per_m2": 2.64, "asymmetry": 0.0, "isotope": "87Rb", "quadrupole_coupling_size_MHz": 8.53, "highest_NQR_line_MHz": 4.26}, "Na": {"Vzz_1e21_V_per_m2": -1.87, "asymmetry": 0.0, "isotope": "23Na", "quadrupole_coupling_size_MHz": 4.71, "highest_NQR_line_MHz": 2.35}, "Au": {"Vzz_1e21_V_per_m2": -37.3, "asymmetry": 0.0, "Vzz_axis": "along c", "isotope": "197Au", "quadrupole_coupling_size_MHz": 494, "highest_NQR_line_MHz": 247}, "F1": {"Vzz_1e21_V_per_m2": 1.29, "asymmetry": 0.0}, "F2": {"Vzz_1e21_V_per_m2": 21.7, "asymmetry": 0.01}}}, "ground_state": {"method": "r²SCAN", "program": "dft", "energy_above_hull_meV_per_atom": 16, "magnetic_order": "none"}, "notes_on_the_results": {"notes": ["By Löwdin's projections in the DFT code, Au's d orbitals hold 8.82 electrons, and dxy + dx²−y² − (dxz + dyz)/2 − dz² is −0.94, with z along the axis of Vzz. These counts move charge from anions to cations, so they compare only between sites with like neighbours, and to about 0.03 electron. A positive imbalance makes Vzz more positive, but uneven p orbitals, which aren't counted, often outweigh it.", "The gradient at Au is less sure than the known error says. Those of linear gold(I) were 11 to 38% too small, and those of square-planar gold(III) up to 1.9 mm/s off, most of all where the measured one is near zero."]}, "run_times": {"this_property": ["r²SCAN single point with electric field gradients (10 atoms, 245 k-points): 30 s on 4 vCPUs (Intel Xeon).", "r²SCAN single point (10 atoms, 245 k-points): 12 s on 4 vCPUs (Intel Xeon).", "Together these used 2.8 vCPU-minutes."]}}